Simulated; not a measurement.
{"formula": "K3Ta2AsS11", "space_group": "Cc", "property": "relaxed structure and ground state", "method": {"name": "rev-vdW-DF2", "program": "VASP 6.6.1", "in_general": "The crystal is relaxed with density functional theory in VASP, a plane-wave PAW code, using rev-vdW-DF2, a nonlocal van der Waals functional, with spin. DFT starts from a learned potential's guess (PET-MAD or PET-OMat) where that lies near the starting structure, and from the starting structure too where the guess goes far. A few collinear magnetic orders are tried wherever a moment survives, and the relaxation keeps the starting symmetry unless such an order lowers it. All this is at 0 K, for perfectly ordered crystals, without zero-point energy, spin–orbit coupling or a Hubbard U. VASP gives the energies, forces and stresses, and our own optimiser moves the atoms and the cell, with the stress corrected for the finite cutoff."}, "values": {"volume_Å3_per_atom": 24.35, "density_g_per_cm3": 3.64, "formation_energy_eV_per_atom": -0.9, "band_gap_eV": 1.76, "least_direct_gap_eV": 1.83, "magnetic_order": "none"}, "structure": {"cell": {"a": 14.322, "b": 12.41, "c": 9.463, "beta": 100.14}, "sites": [["K", "4a", 0, 0.0674, 0], ["K", "4a", 0.123, 0.4159, 0.7569], ["K", "4a", 0.2439, 0.0739, 0.6624], ["Ta", "4a", 0.2002, 0.23, 0.2776], ["Ta", "4a", 0.3869, 0.2922, 0.092], ["As", "4a", 0.4629, 0.1508, 0.823], ["S", "4a", 0.0378, 0.1686, 0.6817], ["S", "4a", 0.0948, 0.3083, 0.0693], ["S", "4a", 0.1185, 0.3498, 0.4288], ["S", "4a", 0.1297, 0.0782, 0.3316], ["S", "4a", 0.2031, 0.2062, 0.018], ["S", "4a", 0.3009, 0.4628, 0.0366], ["S", "4a", 0.3082, 0.4087, 0.2474], ["S", "4a", 0.3347, 0.2481, 0.4806], ["S", "4a", 0.368, 0.1616, 0.3044], ["S", "4a", 0.3975, 0.3161, 0.834], ["S", "4a", 0.3992, 0.096, 0.0198]], "relaxed_in": "rev-vdW-DF2", "starting_structure": "a measured one from the Crystallography Open Database", "before_relaxation": {"space_group": "Cc", "cell": {"a": 14.257, "b": 12.415, "c": 9.451, "beta": 100.12}, "sites": [["K", "4a", 0, 0.0671, 0], ["K", "4a", 0.1236, 0.4172, 0.7559], ["K", "4a", 0.2477, 0.0752, 0.6657], ["Ta", "4a", 0.2015, 0.2287, 0.2781], ["Ta", "4a", 0.3895, 0.2894, 0.094], ["As", "4a", 0.4659, 0.1484, 0.8279], ["S", "4a", 0.0386, 0.1686, 0.6828], ["S", "4a", 0.0967, 0.3052, 0.0686], ["S", "4a", 0.1202, 0.3489, 0.4289], ["S", "4a", 0.1321, 0.0787, 0.3321], ["S", "4a", 0.2045, 0.2043, 0.0201], ["S", "4a", 0.3028, 0.4581, 0.035], ["S", "4a", 0.3089, 0.4073, 0.2439], ["S", "4a", 0.336, 0.2475, 0.4804], ["S", "4a", 0.3691, 0.1612, 0.3073], ["S", "4a", 0.3999, 0.3108, 0.8359], ["S", "4a", 0.4057, 0.0947, 0.0237]]}}, "measured": ["Measured at 100 K: a = 14.257 Å, b = 12.415 Å, c = 9.451 Å and β = 100.12° (Bera et al., Journal of the American Chemical Society, 2008; COD 4101693). The relaxed volume is 0.5% larger. In the measured cell, the relaxed fractional coordinates put every atom within 0.07 Å of its measured place."], "notes_on_the_results": {"notes": ["Relaxed K₃Ta₂AsS₁₁: space group Cc, 34 atoms in the primitive cell, 24.35 Å³ per atom, 3.64 g/cm³", "Neighbours: K1 has 10 S at 3.21 to 3.68 Å [1 more S at 3.98 Å]. K2 has 11 S at 3.20 to 3.88 Å and 1 As at 3.83 Å [1 more S at 4.06 Å]. K3 has 10 S at 3.12 to 3.90 Å and 1 As at 3.37 Å [2 more S at 4.24 to 4.29 Å]. Ta1 has 7 S at 2.24 to 2.75 Å [distorted TaS₇ pentagonal bipyramid]. Ta2 has 7 S at 2.23 to 2.81 Å [distorted TaS₇ pentagonal bipyramid]. As has 3 S (1 at 2.27, 1 at 2.28 and 1 at 2.32 Å) and 2 K at 3.37 and 3.83 Å. S1 and S4 have 1 Ta at 2.23 to 2.24 Å and 4 K at 3.12 to 3.39 Å. S2 has 1 S at 2.12 Å, 1 Ta at 2.46 Å (S–S–Ta 65°) and 3 K (1 at 3.30, 1 at 3.33 and 1 at 3.84 Å). S3 has 1 As at 2.28 Å, 1 Ta at 2.49 Å (As–S–Ta 106°) and 2 K at 3.20 and 3.34 Å. S5 has 1 S at 2.12 Å, 2 Ta at 2.48 and 2.81 Å and 4 K at 3.36 to 3.88 Å. S6 and S8 have 1 S at 2.09 to 2.11 Å, 1 Ta at 2.46 to 2.48 Å (S–S–Ta 65 to 66°) and 2 K at 3.18 to 3.39 Å. S7 has 1 S at 2.09 Å, 2 Ta at 2.47 and 2.75 Å and 2 K at 3.32 and 3.45 Å. S9 has 1 S at 2.11 Å, 2 Ta at 2.52 and 2.63 Å and 2 K at 3.56 and 3.88 Å. S10 has 1 As at 2.27 Å, 1 Ta at 2.49 Å (As–S–Ta 92°) and 4 K at 3.68 to 4.06 Å. S11 has 1 As at 2.32 Å, 1 Ta at 2.54 Å (As–S–Ta 89°) and 3 K (1 at 3.50, 1 at 3.58 and 1 at 3.72 Å). The shortest Ta–Ta distance is 3.53 Å, K–Ta 3.94 Å and K–K 3.97 Å.", "Formation energy: −0.900 eV per atom, from bcc K (space group Im-3m), bcc Ta (space group Im-3m), grey As (space group R-3m) and orthorhombic S₈ (space group Fddd).", "Magnetism: no moments survive from a start with parallel spins.", "Band gap (rev-vdW-DF2): 1.76 eV, indirect, from a point near k = (0, 0.67, 0) to a point near k = (0.86, 0, −0.58). The least direct gap is 1.83 eV, at a point near k = (0.73, 0.13, −0.57). Here k is in the reciprocal axes of the conventional cell."]}, "run_times": {"this_calculation": ["The learned potential PET-MAD, first guess at the structure, which DFT may not use (34 atoms): 16 s on 4 vCPUs (AMD EPYC).", "VASP, rev-vdW-DF2 single point, 2 runs (34 atoms): 3.3 min (9 k-points, spin-polarised, light settings) and 6.4 min (30 k-points) on 32 vCPUs (AMD EPYC).", "The learned potential PET-OMat, finite-difference Hessian to precondition DFT's relaxation (34 atoms): 22 s on 4 vCPUs (AMD EPYC).", "VASP, rev-vdW-DF2 relaxation (34 atoms, 9 k-points, 5 steps): 8.6 min on 32 vCPUs (Intel Xeon).", "VASP, rev-vdW-DF2 single point with band energies (34 atoms, 12 k-points, bands at 167 k-points): 28 min on 32 vCPUs (Intel Xeon).", "Together these used 25 vCPU-hours."]}}